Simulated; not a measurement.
{"formula": "WMo3Se8", "space_group": "P-6m2", "property": "effective masses", "method": {"name": "r²SCAN+rVV10 without spin–orbit coupling or phonons, as the bare bands' conductivity masses, averaged over each edge's carriers at 300 K", "program": "The DFT code and BoltzTraP2 26.3.1", "known_error": "In our tests against HSE06 with spin–orbit coupling, r²SCAN's mean masses were 8% off for the electrons of 12 semiconductors and 13% off for the holes of nine, which were mostly too light."}, "notes": ["A carrier's mass is the harmonic mean over directions.", "The distance to the next band is the least at one k-point, among the states within 0.1 eV of the edge.", "A density-of-states mass gives the effective density of states at 300 K, and can lie under the conductivity mass where a band isn't parabolic.", "Spin–orbit coupling on its heavy atoms can change the masses markedly.", "Coordinates of k are in the reciprocal axes of the conventional cell."], "caution": "The crystal's structure or ground state is in some doubt; see the notes after the results.", "values": {"electron_mass_mₑ": 0.71, "electron_masses_by_direction_mₑ": {"in the ab plane": 0.64, "along c": 0.91}, "electron_density_of_states_mass_mₑ": 2.1, "effective_density_of_conduction_states_at_300_K_per_cm3": 7.6e+19, "conduction_bottom_at": "near k = (0.18, 0.18, 0)", "distance_to_the_next_conduction_band_eV": 0.09, "hole_mass_mₑ": 1.2, "hole_masses_by_direction_mₑ": {"in the ab plane": 0.83, "along c": 5.5}, "hole_density_of_states_mass_mₑ": 1.0, "effective_density_of_valence_states_at_300_K_per_cm3": 2.5e+19, "valence_top_at": "Γ", "distance_to_the_next_valence_band_eV": 0.07}, "structure": {"cell": {"a": 3.304, "c": 26.212}, "sites": [["W", "1a", 0, 0, 0], ["Mo", "1b", 0, 0, 0.5], ["Mo", "2h", "1/3", "2/3", 0.2502], ["Se", "2g", 0, 0, 0.187], ["Se", "2g", 0, 0, 0.3135], ["Se", "2h", "1/3", "2/3", 0.0635], ["Se", "2h", "1/3", "2/3", 0.4368]], "relaxed_in": "r²SCAN+rVV10", "starting_structure": "a calculated one from the Alexandria database"}, "ground_state": {"method": "r²SCAN+rVV10", "program": "dft", "energy_above_hull_meV_per_atom": 0, "magnetic_order": "none"}, "notes_on_the_results": {"notes": ["The remaining notes are on the crystal's structure and ground state.", "The crystal's relaxation began in space group P3m1 with 12 atoms in the primitive cell, and ended within 0.03 Å of the higher symmetry of space group P-6m2.", "At its size, the gap in r²SCAN+rVV10 is typically 20 to 40% too narrow, by our tests, and can be under half the real one."]}, "run_times": {"this_property": ["r²SCAN+rVV10 single point with band energies, 5 runs (12 atoms, 200 k-points): from 16 s (bands at 40 k-points) to 39 s (bands at 320 k-points) on 16 vCPUs (AMD EPYC), summing to 2.0 min.", "r²SCAN+rVV10 single point with band energies (12 atoms, 200 k-points, bands at 1 k-point): 22 s on 4 vCPUs (AMD EPYC).", "BoltzTraP2, band interpolation and Boltzmann transport (12 atoms, 7 bands, 267 irreducible k-points): 5 s on 4 vCPUs (AMD EPYC).", "Together these used 33 vCPU-minutes."]}}